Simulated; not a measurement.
{"formula": "CeOs2B2", "space_group": "Fddd", "property": "magnetic moments under pressure", "method": {"name": "r²SCAN, from cells of slightly less and more volume with the shape and atoms relaxed, at 0 K", "program": "dft", "known_error": "In our tests of r²SCAN on three strongly magnetic metals, the net moment's fall with pressure was within 12% of the measured one in two of them, but three times too small in YFe₂, and in 29 crystals whose d ln m/d ln V was 1 or more, another meta-GGA found no magnetic order in half, and typically differed by a factor of two in the rest."}, "notes": ["The values leave out spin–orbit coupling.", "The remaining notes are on the crystal's structure and ground state.", "r²SCAN leaves the 4f electron of trivalent Ce at the Fermi level, which can make an insulator a metal. A partly filled 4f shell has several states in r²SCAN, and a calculation can end in one that is up to 0.1 eV per atom above the lowest.", "r²SCAN can give a metal moments that are too large, or that the real one lacks, and can choose the wrong order."], "caution": "Some of these results are doubtful; see the notes after them.", "structure": {"origin_choice": 2, "cell": {"a": 6.608, "b": 9.008, "c": 10.028}, "sites": [["Ce", "8a", 0.125, 0.125, 0.125], ["Os", "16g", 0.125, 0.125, 0.4872], ["B", "16f", 0.125, 0.4405, 0.125]], "relaxed_in": "r²SCAN", "starting_structure": "a calculated one from the Materials Project"}, "values": {"log_moment_slope_with_log_volume": 7.9, "hydrostatic_bulk_modulus_GPa": 186}, "ground_state": {"method": "r²SCAN", "program": "dft", "energy_above_hull_meV_per_atom": 0, "magnetic_order": "ferromagnetic", "kind_of_order_is_decided_in_this_method": false}, "notes_on_the_results": {"notes": ["With 2% less and more volume (steps of 0.02 in ln V), and the shape and atoms relaxed, in the same magnetic order, the pressure changes by +3.84 and −3.58 GPa, which is a bulk modulus of 186 GPa. Each 1% of volume changes a by 0.21%, b by 0.37% and c by 0.43%.", "The integral of the spin density's size, which is 0.15 μB per atom, changes by −18.66% when squeezed and by +12.92% when stretched, so d ln m/d ln V is 7.90. The net moment changes by −0.102 and +0.082 μB per formula unit.", "Its elastic constants give a hydrostatic bulk modulus of 169 GPa instead, so the modulus and any slopes are rough.", "The remaining notes are on the crystal's structure and ground state.", "The magnetic order is undecided, since the lowest states are too close to rank with confidence."]}, "run_times": {"this_property": ["r²SCAN relaxation in a fixed cell, 7 runs (10 atoms, 576 k-points, spin-polarised): from 58 s (1 step) to 2.4 min (5 steps) on 16 vCPUs (AMD EPYC), summing to 13 min."]}}